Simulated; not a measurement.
{"formula": "Au6Zn", "space_group": "R-3m", "property": "Mössbauer parameters", "of": {"nucleus": "197Au"}, "method": {"name": "r²SCAN", "program": "dft", "known_error": "Those of linear gold(I) were 11 to 38% too small, and those of square-planar gold(III) up to 1.9 mm/s off, most of all where the measured one is near zero."}, "notes": ["Spin–orbit coupling is left out, which can move the gradients at and beside Au. In our tests it moved some heavy elements' by next to nothing, and Bi's in Bi₂Se₃ by over half."], "structure": {"cell": {"a": 4.596, "c": 19.675}, "sites": [["Au", "6c", 0, 0, 0.1394], ["Au", "6c", 0, 0, 0.2885], ["Au", "6c", 0, 0, 0.4289], ["Zn", "3a", 0, 0, 0]], "relaxed_in": "r²SCAN", "starting_structure": "a calculated one from the Alexandria database"}, "values": {"sites": {"Au1": {"isomer_shift_mm_per_s": null, "quadrupole_splitting_mm_per_s": 0.59, "Vzz_1e21_V_per_m2": 5.56, "asymmetry": 0, "Vzz_axis": "along c (along its bonds to Au and Zn)"}, "Au2": {"isomer_shift_mm_per_s": null, "quadrupole_splitting_mm_per_s": -0.47, "Vzz_1e21_V_per_m2": -4.42, "asymmetry": 0, "Vzz_axis": "along c (towards a neighbouring Au)"}, "Au3": {"isomer_shift_mm_per_s": null, "quadrupole_splitting_mm_per_s": -0.16, "Vzz_1e21_V_per_m2": -1.52, "asymmetry": 0, "Vzz_axis": "along c (towards a neighbouring Au)"}}}, "ground_state": {"method": "r²SCAN", "program": "dft", "energy_above_hull_meV_per_atom": 43, "magnetic_order": "none"}, "notes_on_the_results": {"notes": ["The parameters are for atoms at rest. Velocities are for the γ ray of 77.3 keV. The splitting has the sign of eQVzz, for the ground level's tabulated quadrupole moment Q of +547 mb (Stone, IAEA, INDC(NDS)-0833, 2021). A site's number counts its element's sites in the structure's order.", "At Au1 the isomer shift comes out as −0.27 mm/s.", "At Au2 the isomer shift comes out as +0.05 mm/s.", "At Au3 the isomer shift comes out as −0.17 mm/s.", "By Löwdin's projections in the DFT code, Au1's d orbitals hold 9.78 electrons, and dxy + dx²−y² − (dxz + dyz)/2 − dz² is 0.00, with z along the axis of Vzz; Au2's d orbitals hold 9.79 electrons, and dxy + dx²−y² − (dxz + dyz)/2 − dz² is 0.00, with z along the axis of Vzz; Au3's d orbitals hold 9.77 electrons, and dxy + dx²−y² − (dxz + dyz)/2 − dz² is +0.01, with z along the axis of Vzz. These counts move charge from anions to cations, so they compare only between sites with like neighbours, and to about 0.03 electron. A positive imbalance makes Vzz more positive, but uneven p orbitals, which aren't counted, often outweigh it.", "The isomer shift is against a source in Pt, from the density at the nucleus by a straight line that is fitted to the measured shifts of 12 sites. It misses those by nearly a fifth of their range, so the shift isn't given as a value."]}, "run_times": {"this_property": ["r²SCAN single point with electric field gradients (7 atoms, 4,000 k-points): 84 s on 4 vCPUs (Intel Xeon).", "r²SCAN single point with electric field gradients on a coarser k-mesh as a check (7 atoms, 1,568 k-points): 30 s on 4 vCPUs (Intel Xeon).", "r²SCAN single point (7 atoms, 864 k-points): 20 s on 4 vCPUs (AMD EPYC).", "Together these used 8.9 vCPU-minutes."]}}